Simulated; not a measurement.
{"formula": "Na8Sb2S", "space_group": "C2/m", "property": "electric field gradients and quadrupole couplings", "method": {"name": "r²SCAN+rVV10", "program": "dft", "known_error": "In our tests on 74 crystals, 83 quadrupole couplings of various elements lay typically 10% from the measured ones, and within 25% four times in five, though small ones can be far off."}, "notes": ["The gradients are for atoms at rest. Vzz is the tensor's principal value of largest size. A coupling is the size of eQVzz/h, for the isotope's tabulated quadrupole moment Q (Stone, IAEA, INDC(NDS)-0833, 2021). A site's number counts its element's sites in the structure's order.", "Spin–orbit coupling is left out, which can move the gradients at and beside Sb. In our tests it moved some heavy elements' by next to nothing, and Bi's in Bi₂Se₃ by over half.", "The remaining notes are on the crystal's structure and ground state.", "Without spin–orbit coupling, a narrow gap in r²SCAN+rVV10 of a compound of Sb, Te, Hg or Tl can be too wide as well as too narrow."], "structure": {"cell": {"a": 17.737, "b": 5.19, "c": 6.743, "beta": 112.06}, "sites": [["Na", "4i", 0.1058, 0, 0.4105], ["Na", "4i", 0.1489, 0, 0.9365], ["Na", "4i", 0.2842, 0, 0.7306], ["Na", "4i", 0.4933, 0, 0.2333], ["Sb", "4i", 0.3331, 0, 0.3228], ["S", "2a", 0, 0, 0]], "relaxed_in": "r²SCAN+rVV10", "starting_structure": "a calculated one from the Alexandria database"}, "values": {"sites": {"Na1": {"Vzz_1e21_V_per_m2": 1.97, "asymmetry": 0.26, "isotope": "23Na", "quadrupole_coupling_size_MHz": 4.95, "highest_NQR_line_MHz": 2.5}, "Na2": {"Vzz_1e21_V_per_m2": 0.49, "asymmetry": 0.76, "isotope": "23Na", "quadrupole_coupling_size_MHz": 1.24, "highest_NQR_line_MHz": 0.678}, "Na3": {"Vzz_1e21_V_per_m2": 0.98, "asymmetry": 0.39, "isotope": "23Na", "quadrupole_coupling_size_MHz": 2.47, "highest_NQR_line_MHz": 1.26}, "Na4": {"Vzz_1e21_V_per_m2": -0.66, "asymmetry": 0.31, "isotope": "23Na", "quadrupole_coupling_size_MHz": 1.66, "highest_NQR_line_MHz": 0.842}, "Sb": {"Vzz_1e21_V_per_m2": -6.35, "asymmetry": 0.31, "Vzz_axis": "along b", "isotope": "121Sb", "quadrupole_coupling_size_MHz": 83.4, "highest_NQR_line_MHz": 24.5}, "S": {"Vzz_1e21_V_per_m2": 2.2, "asymmetry": 0.38, "isotope": "33S", "quadrupole_coupling_size_MHz": 3.69, "highest_NQR_line_MHz": 1.89}}}, "ground_state": {"method": "r²SCAN+rVV10", "program": "dft", "energy_above_hull_meV_per_atom": 40, "magnetic_order": "none"}, "notes_on_the_results": {"notes": ["By Löwdin's projections, Sb's p orbital along the axis of Vzz holds 1.62 electrons, and the two across it 1.58 each on average. These counts move charge from anions to cations, so they compare only between sites with like neighbours, and to about 0.03 electron. In our tests an imbalance of under 0.2 electron followed the gradient poorly."]}, "run_times": {"this_property": ["r²SCAN+rVV10 single point with electric field gradients (11 atoms, 144 k-points): 9 s on 16 vCPUs (Intel Xeon).", "r²SCAN+rVV10 single point (11 atoms, 144 k-points): 15 s on 16 vCPUs (Intel Xeon).", "Together these used 6.4 vCPU-minutes."]}}